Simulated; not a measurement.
{"formula": "Cu2ZrTeSe2", "space_group": "C2/m", "property": "Seebeck coefficient against doping and temperature", "of": {"carriers": "holes"}, "method": {"name": "Boltzmann equation at a constant relaxation time, on HSE06's bands with spin–orbit coupling, as our own script fitted them to its levels and r²SCAN's", "program": "The DFT code and BoltzTraP2 26.3.1", "known_error": "In our tests on 16 doped crystals with gaps under 1 eV in r²SCAN, it missed 66 measured coefficients by 20 μV/K in the median, and nine in ten by under 70."}, "notes": ["BoltzTraP2 interpolated the bands from 526 k-points that symmetry leaves distinct, and misses further points near the edges by about 2 meV.", "The undoped values hang on the gap, and the coefficient above all on the assumption that electrons and holes have the same relaxation time. At 300 K they hold only for a perfect crystal, since a real one's defects can outnumber so few carriers. At 300 K the coefficient can be tens of μV/K off, since the sums count no state over 18 kT from the Fermi level.", "Each mass is that of one parabolic band with as many holes and the same conductivity or Seebeck coefficient. Those are of the holes alone, and count the undoped crystal's own among them.", "While one sign of carrier conducts, the coefficient depends on how the relaxation time changes with energy, and not on its length. The second set of values has scattering in proportion to the density of states, which in doped crystals missed measurements by more, nearly always falling short, and sometimes had the wrong sign.", "The highest power factor is sought among the dopings of 10¹⁷ to 10²¹ per cm³ that give the coefficient the carriers' own sign, and leave the Fermi level within 0.5 eV of the gap.", "Doping only moves the Fermi level in the static crystal's bands, which is crude at 10²¹ per cm³. Phonon drag and polarons are left out, and whether the crystal can be so doped or so heated isn't calculated.", "The remaining notes are on the crystal's structure and ground state.", "r²SCAN puts Cu's and Ag's filled d levels too high, so such a compound's gap is typically 0.6 to 1.1 eV too narrow, and can close."], "caution": "Some of these results are doubtful; see the notes after them.", "values": {"net_doping_per_cm3": [1e+18, 1e+19, 1e+20, 1e+21], "seebeck_coefficient_microvolt_per_K": {"300 K": [411, 221, 63, null], "600 K": [472, 294, 109, null], "900 K": [225, 315, 146, null]}, "seebeck_coefficient_with_scattering_by_density_of_states_microvolt_per_K": {"300 K": [354, 172, 49, null], "600 K": [439, 255, 83, null], "900 K": [316, 287, 109, null]}, "seebeck_coefficient_by_axis_microvolt_per_K": {"best conducting": {"300 K": [412, 222, 63, null], "600 K": [472, 294, 106, null], "900 K": [225, 311, 139, null]}, "second": {"300 K": [411, 221, 66, null], "600 K": [486, 300, 119, null], "900 K": [354, 340, 166, null]}, "third": {"300 K": [384, 191, 47, null], "600 K": [346, 268, 104, null], "900 K": [-235, 211, 165, null]}}, "conductivity_over_relaxation_time_1e18_per_ohm_m_s": {"300 K": [0.098, 0.97, 8.8, null], "600 K": [0.094, 0.89, 8.0, null], "900 K": [0.27, 0.85, 7.2, null]}, "conductivity_over_relaxation_time_by_axis_1e18_per_ohm_m_s": {"best conducting": {"300 K": [0.22, 2.2, 20, null], "600 K": [0.21, 2.0, 18, null], "900 K": [0.61, 1.9, 16, null]}, "second": {"300 K": [0.064, 0.63, 5.8, null], "600 K": [0.062, 0.59, 5.5, null], "900 K": [0.16, 0.58, 5.2, null]}, "third": {"300 K": [0.0094, 0.088, 0.51, null], "600 K": [0.0077, 0.065, 0.48, null], "900 K": [0.046, 0.065, 0.47, null]}}, "undoped_seebeck_coefficient_microvolt_per_K": {"300 K": 415, "600 K": 221, "900 K": 152}, "undoped_seebeck_coefficient_with_scattering_by_density_of_states_microvolt_per_K": {"300 K": 688, "600 K": 392, "900 K": 287}, "undoped_seebeck_coefficient_by_axis_microvolt_per_K": {"best conducting": {"300 K": 452, "600 K": 237, "900 K": 152}, "second": {"300 K": 701, "600 K": 406, "900 K": 317}, "third": {"300 K": -556, "600 K": -395, "900 K": -305}}, "undoped_conductivity_over_relaxation_time_1e18_per_ohm_m_s": {"300 K": 3.5e-05, "600 K": 0.023, "900 K": 0.24}, "undoped_conductivity_over_relaxation_time_by_axis_1e18_per_ohm_m_s": {"best conducting": {"300 K": 7.6e-05, "600 K": 0.051, "900 K": 0.54}, "second": {"300 K": 1.9e-05, "600 K": 0.013, "900 K": 0.14}, "third": {"300 K": 8.6e-06, "600 K": 0.0052, "900 K": 0.051}}, "undoped_carriers_of_each_sign_per_cm3": {"300 K": 250000000000000.0, "600 K": 1.8e+17, "900 K": 2.1e+18}, "fermi_level_below_the_valence_band_top_eV": {"300 K": [-0.06, 0.01, 0.14, null], "600 K": [-0.17, -0.05, 0.13, null], "900 K": [-0.23, -0.12, 0.1, null]}, "conductivity_mass_in_electron_masses": {"300 K": [0.29, 0.29, 0.32, null], "600 K": [0.31, 0.32, 0.35, null], "900 K": [0.35, 0.35, 0.39, null]}, "seebeck_mass_in_electron_masses": {"300 K": [0.53, 0.53, 0.46, null], "600 K": [0.49, 0.49, 0.43, null], "900 K": [0.45, 0.45, 0.42, null]}, "highest_power_factor_over_relaxation_time_1e10_W_per_m_K2_s": {"300 K": 5.6, "600 K": 11, "900 K": 16}, "doping_at_that_power_factor_per_cm3": {"300 K": 3e+19, "600 K": 5e+19, "900 K": 7e+19}, "seebeck_coefficient_at_that_power_factor_microvolt_per_K": {"300 K": 142, "600 K": 168, "900 K": 172}, "gap_of_these_bands_eV": 0.57}, "structure": {"cell": {"a": 19.928, "b": 3.979, "c": 7.238, "beta": 100.6}, "sites": [["Cu", "4i", 0.0475, 0, 0.1553], ["Cu", "4i", 0.2877, 0, 0.5779], ["Zr", "4i", 0.3598, 0, 0.9583], ["Te", "4i", 0.2505, 0, 0.2188], ["Se", "4i", 0.077, 0, 0.8388], ["Se", "4i", 0.4124, 0, 0.662]], "relaxed_in": "r²SCAN", "starting_structure": "a calculated one from the Open Quantum Materials Database"}, "ground_state": {"method": "r²SCAN", "program": "dft", "energy_above_hull_meV_per_atom": 24, "magnetic_order": "none"}, "notes_on_the_results": {"notes": ["The bands are r²SCAN's, corrected by a fit to HSE06's own levels at 36 k-points. Near the edges the fit misses a point that is left out of it by about 4 meV, on average.", "The bands have a gap of 0.57 eV, against a gap of 0.20 eV in r²SCAN with spin–orbit coupling. HSE06 was made self-consistent on a thin k-mesh, which can widen a narrow gap by about 0.05 eV.", "Within 0.3 eV of their top, the valence bands have maxima at Γ (one valley).", "The undoped crystal's own electrons and holes change the coefficient by 10 μV/K or more up to 10¹⁸ per cm³ at 600 K and up to 10¹⁹ at 900 K, and the second set's often at heavier doping and lower temperature too. Those values hang on the gap, and on giving electrons and holes the same relaxation time.", "A null Seebeck coefficient at one doping is where the Fermi level would lie over 0.5 eV beyond the gap, which wasn't calculated.", "The values without an axis are for grains of all orientations side by side. In so low a symmetry the axes are the conductivity's principal ones, which are found anew at each doping and temperature. It can conduct under 5% as well along the third as it does at best, so the coefficient there is of little use, and a few carriers of the other sign can set it."]}, "run_times": {"this_property": ["r²SCAN+SOC single point with band energies, 12 runs (12 atoms, 80 k-points): from 26 s (bands at 6 k-points) to 82 s (bands at 74 k-points) on 16 vCPUs, summing to 10 min.", "Gaussian-process model of a hybrid's correction to the bands, 3 runs: 1 to 3 s each on 4 vCPUs (AMD EPYC), summing to 6 s.", "HSE06+SOC single point with band energies, 4 runs (12 atoms, 15 k-points, light settings): from 88 s to 2.1 min (both of those: bands at 9 k-points) on 32 vCPUs (Intel Xeon), summing to 6.8 min.", "BoltzTraP2, band interpolation and Boltzmann transport (12 atoms, 8 bands, 526 irreducible k-points): 17 s on 4 vCPUs (AMD EPYC).", "BoltzTraP2, band interpolation and search for valleys (12 atoms, 8 bands, 526 irreducible k-points): 12 s on 4 vCPUs (AMD EPYC).", "Together these used 6.4 vCPU-hours."]}}